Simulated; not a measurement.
{"formula": "Fr2Zn5(HPO4)6·4H2O", "space_group": "P-1", "property": "point defect", "of": {"defect": "O vacancy", "site": ["O", "2i", 0.0841, 0.8666, 0.3846]}, "method": {"name": "r²SCAN supercell at one k-point, searched from several starting structures in PBEsol, corrected for its size, and set against HSE06's band edges", "program": "VASP 6.6.1, with our DFT code for the band edges and the permittivity, and pydefect 0.10.1 for the correction", "known_error": "Seven anion vacancies' levels were 0.6 eV from measured ones on average; formation energies were 0.5 eV off for Schottky and Frenkel pairs, nearly all in halides, and a like calculation of neutral oxygen vacancies was 0.8 eV off."}, "notes": ["Charges from +2 to −2 were calculated, in a supercell of 110 atoms whose images lie 10.4 Å apart. There, at one mean-value k-point, away from Γ, VASP relaxed 16 defect structures with PBEsol, and then, with r²SCAN, the best at each charge that the defect held. A relaxation stops, often at its first step in the second functional, once it is predicted to gain under 4 meV more in the first or 8 meV in the second, and that gain is counted. One that runs out of steps may have up to 50 meV left. The size correction (after Kumagai and Oba) uses a static permittivity of 5.3 to 7.6 by axis. Of three sites it is on the one that is lowest at a charge of +2, by 1.04 and 3.02 eV in PBEsol. Its other charges were started only there, and on another site its levels may differ. Of the 14 sites that O has, only three were calculated.", "Only the nearest neighbours are listed, so longer bonds may be left out.", "The remaining notes are on the crystal's structure and ground state.", "Nearly all the compounds of Fr from which the hull is built are copies of like elements' compounds, so a missing competing phase is likelier than usual.", "The gap in r²SCAN is typically 20 to 30% too narrow, by our tests."], "caution": "Some of these results are doubtful; see the notes after them.", "values": {"stable_charges": null, "transition_levels": null, "formation_energy_with_fermi_level_at_valence_band_top_eV": null, "formation_energy_with_fermi_level_in_mid_gap_eV": null}, "structure": {"cell": {"a": 8.442, "b": 9.815, "c": 9.904, "alpha": 111.45, "beta": 111.63, "gamma": 97.57}, "sites": [["Fr", "2i", 0.4793, 0.9976, 0.7698], ["Zn", "1a", 0, 0, 0], ["Zn", "2i", 0.053, 0.6635, 0.2243], ["Zn", "2i", 0.4302, 0.3315, 0.5724], ["H", "2i", 0.0367, 0.8825, 0.5254], ["H", "2i", 0.0964, 0.8415, 0.7813], ["H", "2i", 0.1273, 0.7576, 0.8904], ["H", "2i", 0.1265, 0.549, 0.6431], ["H", "2i", 0.2048, 0.2657, 0.0484], ["H", "2i", 0.2388, 0.2679, 0.2149], ["H", "2i", 0.4174, 0.5598, 0.8979], ["P", "2i", 0.1318, 0.014, 0.3657], ["P", "2i", 0.2268, 0.5461, 0.4627], ["P", "2i", 0.3115, 0.5574, 0.0704], ["O", "2i", 0.0182, 0.9049, 0.6255], ["O", "2i", 0.0458, 0.5247, 0.3262], ["O", "2i", 0.0841, 0.8666, 0.3846], ["O", "2i", 0.1239, 0.9771, 0.2015], ["O", "2i", 0.1433, 0.8585, 0.8942], ["O", "2i", 0.1783, 0.3952, 0.9603], ["O", "2i", 0.219, 0.201, 0.1052], ["O", "2i", 0.218, 0.6107, 0.6305], ["O", "2i", 0.2355, 0.6753, 0.1522], ["O", "2i", 0.2622, 0.3909, 0.4252], ["O", "2i", 0.3127, 0.1199, 0.5085], ["O", "2i", 0.3666, 0.6234, 0.9648], ["O", "2i", 0.3748, 0.6718, 0.4867], ["O", "2i", 0.4799, 0.5474, 0.1944]], "relaxed_in": "r²SCAN", "starting_structure": "a guess, made by putting other elements into another crystal's structure, with its cell estimated from like compounds, by learned potentials and a fit to DFT's volumes"}, "ground_state": {"method": "r²SCAN", "program": "our DFT code", "energy_above_hull_meV_per_atom": 0, "magnetic_order": "none"}, "notes_on_the_results": {"notes": ["The band edges are HSE06's, by our DFT code, 6.3 eV apart. Aligned by the mean electrostatic potential, HSE06's valence-band top lies 0.91 eV below r²SCAN's, and its conduction-band bottom 0.38 eV above r²SCAN's, whose gap is 4.98 eV with the supercell's settings. These values leave out spin–orbit coupling, which hardly changes the ground state's gap. Unless it is said below, a deep level stays put while those edges move, so its depth changes by that edge's shift.", "The defect's levels aren't settled, since at a charge of +2 the whole cell rearranged. Started from the same rearrangement, the perfect supercell gains nothing that matters in PBEsol, so the rearrangement is the defect's own, and reaches too far for this cell.", "The study goes on without counting those runs of the defect, so none of the numbers below is settled. That leaves no calculated state at a charge of +2, though one there may be stable. It may lie far lower, so any formation energy below may be far too high, and any charge beyond those that were calculated is a guess. As the Fermi level rises through the gap, the defect's charge goes from +1 to 0, then −2. (+1/0) lies 1.13 eV above the valence-band top and 5.15 eV below the conduction-band bottom. (0/−2) lies 5.00 eV above the valence-band top and 1.28 eV below the conduction-band bottom. It takes more than one electron at once (negative U), and there the charge −1 lies 0.72 eV higher.", "At a charge of +1, with one unpaired electron and 57% of the atoms' spin on one Zn, one P atom nearby moves 1.4 Å away from the site, and then has 4 O at 1.49 to 1.64 Å. At a charge of 0, one H atom nearby moves 1.6 Å, into the empty site, and then has 1 P at 1.46 Å. At a charge of −2, one H atom nearby moves 2.2 Å, and then has 2 Zn at 1.65 to 1.80 Å.", "Formation energy, not settled: 2.68 eV with the Fermi level in mid-gap (1.55 eV at the valence-band top and 0.12 eV at the conduction-band bottom), under the conditions of growth that favour the defect most, with a chemical potential, counted from the element at 0 K, of −1.78 eV for O, in equilibrium with H₂ gas at 1000 K and 1 bar, solid FrZn₂HP₂O₈ (structure by analogy), solid ZnHPO₄·H₂O from the Materials Project and solid FrH₅P₂O₈ (structure by analogy). Under the conditions that favour it least, it costs 0.68 eV more.", "At a charge of +1 the defect can capture an electron from the conduction-band bottom, which frees 5.15 eV. Its luminescence isn't settled, since its levels aren't, so these numbers are only for information. The atoms then rearrange, by 14.5 amu^½ Å in mass-weighted distance, and give 4.76 eV to phonons, so the emission peaks at 0.39 eV. Of that relaxation, 0.40 eV is the correction for the cell's size, mostly for the ions' polarisation beyond it. The motion and its forces are only those within the cell. An atom moves by 1.5 Å or more, so that distance is too long if a like site lies nearer. By the forces that set off that motion, the phonons' mean energy is 34 meV, and so the Huang–Rhys factor is 138. That makes the band 0.95 eV wide at half its height in the cold, and 1.25 eV at 300 K. The two states' parabolas cross 0.01 eV up, which is the classical barrier to capture without light. Any error in HSE06's gap passes into these energies.", "These further numbers aren't settled. A state at a charge of +2 isn't counted, since the whole cell rearranged. If it is counted, then by r²SCAN's own states, at +2, +1, 0, −1 and −2, (+2/0) lies 2.70 eV above the valence-band top."]}, "run_times": {"this_property": ["Our DFT code, r²SCAN single point (55 atoms, 18 k-points): 14 s on 16 vCPUs (AMD EPYC).", "Our DFT code, HSE06 single point with band energies (55 atoms, 8 k-points, bands at 2 k-points): 9.6 min on 32 vCPUs (Intel Xeon).", "Our DFT code, r²SCAN single point with band energies (55 atoms, 36 k-points, bands at 4 k-points): 40 s on 16 vCPUs (AMD EPYC).", "Our DFT code, r²SCAN DFPT Γ-point phonons, permittivity and Born charges with their ground state (55 atoms, 18 k-points): 74 min on 16 vCPUs (AMD EPYC).", "pydefect, finite-size charge corrections, 17 runs: 2 to 4 s each on 4 vCPUs, summing to 42 s.", "Its runs, timed or not, include those on the perfect crystal, and any on an element, but not those behind its hull of competing phases."]}}